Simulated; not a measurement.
{"formula": "ScRhAgIn", "space_group": "F-43m", "property": "plasma frequency and Fermi velocity", "method": {"name": "r²SCAN", "program": "The DFT code and BoltzTraP2 26.3.1", "known_error": "In our tests on 28 metals, its plasma frequencies missed the measured ones by 13% in the median and were mostly too high, most of all in the magnets Fe and FeSn, at 1.7 and 2.6 times the measured."}, "notes": ["BoltzTraP2 interpolated the bands from 104 irreducible k-points. The sums over the Fermi surface are at 300 K, without spin–orbit coupling. The plasma frequency is Drude's, unscreened. All electrons are taken to have one mean free path λ, which isn't calculated. Correlations that make electrons heavier are left out."], "structure": {"cell": {"a": 6.57}, "sites": [["Sc", "4a", 0, 0, 0], ["Rh", "4c", 0.25, 0.25, 0.25], ["Ag", "4d", 0.75, 0.75, 0.75], ["In", "4b", 0.5, 0.5, 0.5]], "relaxed_in": "r²SCAN", "starting_structure": "a calculated one from the Alexandria database"}, "values": {"plasma_frequency_eV": 5.41, "rms_fermi_velocity_1e5_m_per_s": 6.01, "resistivity_times_mean_free_path_1e-16_ohm_m2": 10.3}, "ground_state": {"method": "r²SCAN", "program": "dft", "energy_above_hull_meV_per_atom": 86, "magnetic_order": "none"}, "notes_on_the_results": {"notes": ["On their own k-mesh, these sums have 0.55 states per eV and atom at the Fermi level."]}, "run_times": {"this_property": ["r²SCAN single point with band energies, 3 runs (4 atoms, 9×9×9 k-mesh): from 8 s (bands at 45 k-points) to 20 s (bands at 320 k-points) on 4 vCPUs (AMD EPYC), summing to 38 s.", "BoltzTraP2, band interpolation and Boltzmann transport, 2 runs (4 atoms, 3 bands): 5 s (104 irreducible k-points) and 6 s (45 irreducible k-points) on 4 vCPUs (AMD EPYC).", "Together these used 3.3 vCPU-minutes."]}}